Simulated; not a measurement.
{"formula": "LaGa2Al6", "space_group": "P4/mmm", "property": "optical response and colour of a metal", "method": {"name": "r²SCAN", "program": "dft", "known_error": "In our tests on 21 metals, its reflectance near 633 nm missed the measured one by 4 percentage points in the median, but by 19 to 28 in copper, TiN and AuAl₂, and in an earlier test by 38 in VN."}, "notes": ["The spectrum is that of independent particles, without local fields or spin–orbit coupling. The free electrons' damping isn't calculated, but taken as 0.1 eV. The transitions between bands are smeared by 0.1 eV, and their lifetimes, which would smooth peaks and dips, are left out.", "A reflectance is a flat surface's at normal incidence, and the colour is that of its mirror reflection in daylight. They and ε are means over polarisations. The film is free-standing and has that mean ε, and the sunlight is AM1.5G. The sphere is far smaller than the wavelength, and a value for a range is a mean over photon energy.", "r²SCAN misplaces the f levels of La, so the transitions from or to them are unreliable.", "The lowest plasmon is taken as the first energy at which ε₁ rises through zero with an ε₂ under 2, or under 5 if that zero is sharp. The strongest peak of energy loss can lie far higher. Over 8 eV ε₁ often grazes zero, so the plasmon can be many eV wide, and another zero could have counted. Its energy hasn't been tested against measurement."], "values": {"unscreened_plasma_energy_of_free_electrons_eV": 6.04, "least_unscreened_plasma_energy_over_polarisations_eV": 4.68, "polarisation_of_plasmon_and_onset": "across c", "lowest_plasmon_eV": 14.47, "interband_onset_eV": null, "reflectance_percent": {"450 nm": 76, "550 nm": 74, "633 nm": 75, "650 nm": 75}, "permittivity_at_633_nm": {"ε1": -23, "ε2": 41}, "interband_ε2": {"0.5 eV": 79, "0.75 eV": 75, "1 eV": 62, "1.25 eV": 54, "1.5 eV": 56, "2 eV": 39, "3 eV": 16, "5 eV": 3.7}, "plasmonic_quality_−ε1/ε2_at_633_nm": 0.55, "colour_CIELAB": {"L*": 89, "a*": 0, "b*": -1, "C*": 1}, "sunlight_absorbed_by_an_opaque_piece_percent": 25, "daylight_through_a_10_nm_film_percent": 9, "width_of_hyperbolic_range_eV": 0.0, "absorption_of_a_small_sphere_in_water_um2_per_um3": {"400 to 700 nm": 7.1, "700 to 1350 nm": 2.4}, "mean_interband_ε2_from_800_to_2500_nm": 64}, "structure": {"cell": {"a": 4.149, "c": 9.641}, "sites": [["La", "1a", 0, 0, 0], ["Ga", "2h", 0.5, 0.5, 0.1298], ["Al", "1b", 0, 0, 0.5], ["Al", "1d", 0.5, 0.5, 0.5], ["Al", "4i", 0, 0.5, 0.2972]], "relaxed_in": "r²SCAN", "starting_structure": "a calculated one from the Alexandria database"}, "ground_state": {"method": "r²SCAN", "program": "dft", "energy_above_hull_meV_per_atom": 59, "magnetic_order": "none"}, "notes_on_the_results": {"notes": ["The free electrons' plasma energy is 6.04 eV (6.6 across c and 4.7 along c). The plasmon is given for light polarised across c, where the crystal conducts best. With the transitions between bands, the lowest plasmon lies at 14.47 eV, where that polarisation's ε₁ rises through zero and ε₂, with the free electrons' part, is 0.10.", "For light polarised across c, the ε₂ of the transitions between bands is already over 1 at 0.3 eV, the lowest energy that is looked at, so no onset is given. A clear window, in which it stays under 1 just above the plasmon, is looked for only where the plasmon lies under 5 eV.", "At 633 nm, depending on the polarisation, it reflects 73% across c and 77% along c, a contrast of 3 points by the unrounded values.", "The absorption of a small sphere of it in water has no strong, clear peak between 0.5 and 5 eV, but rises to 56 μm² per μm³ by 5 eV. The sphere's plasmon needs ε₁ near −3.5 and a small ε₂.", "From 0.50 eV to 1.59 eV, ε₁ is negative for one polarisation and positive for another. But to count as hyperbolic it has to be larger in size than ε₂ in both, and no such range is 0.05 eV wide. Within that stretch it comes nearest at 0.76 eV, where ε is −54 + 79i across c and 19 + 92i along c."]}, "run_times": {"this_property": ["r²SCAN single point with independent-particle optics (9 atoms, 384 k-points, 192-point k-mesh for the optics, 91 bands, k·p interpolation between the k-points): 60 s on 4 vCPUs (AMD EPYC)."]}}